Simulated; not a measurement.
{"formula": "LaMnCrO6", "space_group": "P-31c", "property": "electric field gradients and quadrupole couplings", "method": {"name": "r²SCAN+U (U = 1.7 eV on Mn and 1 eV on Cr)", "program": "dft", "known_error": "In our tests on 74 crystals, none a known magnet or with a U, 83 quadrupole couplings lay typically 10% from the measured ones, but small ones can be far off, and in four salts with nearly degenerate d orbitals Fe's Mössbauer splittings were mostly 1.6 to 3 times too large."}, "notes": ["The gradients are for atoms at rest. Vzz is the tensor's principal value of largest size. A coupling is the size of eQVzz/h, for the isotope's tabulated quadrupole moment Q (Stone, IAEA, INDC(NDS)-0833, 2021).", "The gradients are those of the magnetic state, whose order, uneven filling of the orbitals or slight distortion can give a site a gradient or an asymmetry that the structure's symmetry forbids. Where it makes a site's atoms differ, the largest is given. An NQR line leaves out the hyperfine field of that order, which would split it.", "The remaining notes are on the crystal's structure and ground state.", "In our tests on oxides, the gap in r²SCAN with a U missed measured ones by 0.5 eV on average, and was about as often too wide as too narrow.", "r²SCAN+U can choose the wrong magnetic order, or give one to a crystal that really has none."], "caution": "The crystal's structure or ground state is in some doubt; see the notes after the results.", "values": {"sites": {"La": {"Vzz_1e21_V_per_m2": -6.65, "asymmetry": 0.0, "isotope": "139La", "quadrupole_coupling_size_MHz": 33.1, "highest_NQR_line_MHz": 7.1}, "Mn": {"Vzz_1e21_V_per_m2": 0.23, "asymmetry": 0.0, "Vzz_axis": "along c", "isotope": "55Mn", "quadrupole_coupling_size_MHz": 1.81, "highest_NQR_line_MHz": 0.542}, "Cr": {"Vzz_1e21_V_per_m2": -9.41, "asymmetry": 0.0, "isotope": "53Cr", "quadrupole_coupling_size_MHz": 34.1, "highest_NQR_line_MHz": 17.1}, "O": {"Vzz_1e21_V_per_m2": -3.77, "asymmetry": 0.35, "isotope": "17O", "quadrupole_coupling_size_MHz": 2.34, "highest_NQR_line_MHz": 0.685}}}, "structure": {"cell": {"a": 4.962, "c": 10.302}, "sites": [["La", "2b", 0, 0, 0], ["Mn", "2c", "1/3", "2/3", 0.25], ["Cr", "2d", "2/3", "1/3", 0.25], ["O", "12i", 0.0031, 0.3865, 0.6477]], "relaxed_in": "r²SCAN+U (U = 1.7 eV on Mn and 1 eV on Cr)", "starting_structure": "a calculated one from the Open Quantum Materials Database"}, "ground_state": {"method": "r²SCAN+U", "program": "dft", "energy_above_hull_meV_per_atom": 67, "magnetic_order": "ferromagnetic"}, "notes_on_the_results": {"notes": ["By Löwdin's projections, Mn's d orbitals hold 4.97 electrons, and dxy + dx²−y² − (dxz + dyz)/2 − dz² is +0.03, with z along the axis of Vzz. These counts move charge from anions to cations, so they compare only between sites with like neighbours, and to about 0.03 electron. A positive imbalance makes Vzz more positive, but uneven p orbitals, which aren't counted, often outweigh it.", "The remaining notes are on the crystal's structure and ground state.", "The electrons with a U may settle in several states, and this is the lowest that a search found in this cell."]}, "run_times": {"this_property": ["r²SCAN+U single point with electric field gradients (18 atoms, 256 k-points, spin-polarised): 17 s on 16 vCPUs (AMD EPYC).", "r²SCAN+U single point (18 atoms, 256 k-points, spin-polarised): 24 s on 16 vCPUs (AMD EPYC).", "Together these used 11 vCPU-minutes."]}}